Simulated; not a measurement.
{"material": "amorphous La₀.₉Sr₀.₁O₁.₄₅ on Si", "family": "amorphous insulators on silicon, germanium and other cubic channels", "design": {"channel": "Si", "host": "La", "guest": "Sr", "share": 0.1, "nitrogen": 0}, "what": "one cell of amorphous La₀.₉Sr₀.₁O₁.₄₅", "formula": "La34Sr4O55", "method": "Quenched from the melt with the learned potential PET-MAD, which also gave the vibrations, and relaxed with its cell in r²SCAN (our DFT code). The gap with vibrations is from one snapshot, so its difference from the gap at rest is noisy. A gap is at Γ. It passes over one filled level for every 20 anions, and up to as many empty ones that are spread over fewer than ten atoms. The optical permittivity is from r²SCAN in VASP.", "check_against_measurements": {"summary": "This method failed its check, against internal photoemission from one group on 12 channels and photoemission from seven groups on silicon. Between channels, a change in the insulator's conduction edge over the channel's valence edge was 0.68 eV off (root mean square), where 0.5 was allowed and predicting no change gives 0.70. A change of insulator was 0.69 eV off for electrons, against 0.64, and 0.87 for holes, against 0.92. Without silica, both were about twice as far off as predicting no change. Against internal photoemission, the conduction edges of insulators other than silica lay 0.5 eV too low on silicon, on average, and 0.5 eV too high on germanium. Barriers for holes were 0.7 eV too high on average, and Al₂O₃'s and HfO₂'s on silicon 0.9 to 2.3 eV too high. Nine of the alloy channels weren't compared, SiGe among them. The channel's gap, which the barrier for electrons subtracts, is unchecked, as are the density, the permittivity and the bonds.", "properties": {}}, "caveats": ["By our own rule, a cell is partly crystallised if its cations' strongest Bragg peak is over half a perfect crystal's. Glassy ones have 0.15 to 0.4 of it, and some lie between.", "The hybrid's gaps of these glasses can miss those of real films by about 2 eV either way. Silica's is 9.9 eV against a measured 8.9 (Afanas'ev and Stesmans, 2000)."], "quench_ps": 13.8, "partly_crystallised": false, "density_g_cm3": 5.917, "optical_permittivity_zz": 4.128, "gap_ev": {"r2scan": 3.681, "hse06": 4.643, "dielectric_dependent_pbe0": 5.31, "dielectric_dependent_pbe0_with_vibrations": 5.009}, "cations": {"La": {"anions_around": 6.029, "median_bond_angstrom": 2.444}, "Sr": {"anions_around": 5.5, "median_bond_angstrom": 2.484}}, "largest_force_left_ev_angstrom": 0.024, "structure_from_learned_potential": {"lattice_angstrom": [[11.885, 0.0, 0.0], [0.0, 11.885, 0.0], [0.0, 0.0, 11.885]], "sites_fractional": [["La", 0.8894, 0.2642, 0.947], ["Sr", 0.9205, 0.2719, 0.23], ["La", 0.3523, 0.0709, 0.7103], ["La", 0.4008, 0.4495, 0.5804], ["O", 0.4549, 0.5156, 0.2124], ["La", 0.6671, 0.0195, 0.7497], ["La", 0.3457, 0.0134, 0.234], ["La", 0.6553, 0.3454, 0.7606], ["O", 0.8965, 0.4513, 0.1132], ["La", 0.0949, 0.4616, 0.0549], ["O", 0.5587, 0.3742, 0.9417], ["O", 0.7973, 0.4357, 0.8568], ["La", 0.5753, 0.181, 0.0128], ["Sr", 0.5244, 0.9037, 0.5], ["O", 0.1232, 0.74, 0.5955], ["O", 0.5144, 0.6108, 0.6594], ["O", 0.8049, 0.671, 0.9413], ["La", 0.1803, 0.7858, 0.1726], ["O", 0.5249, 0.0701, 0.6158], ["Sr", 0.8976, 0.5841, 0.2859], ["La", 0.6384, 0.7133, 0.8008], ["O", 0.5139, 0.39, 0.4336], ["La", 0.152, 0.2244, 0.4396], ["O", 0.6683, 0.8853, 0.8977], ["O", 0.3532, 0.8801, 0.6221], ["La", 0.453, 0.8998, 0.9743], ["La", 0.3313, 0.7019, 0.6856], ["O", 0.3684, 0.2055, 0.0373], ["La", 0.3739, 0.328, 0.1941], ["La", 0.0481, 0.0629, 0.7087], ["O", 0.0359, 0.4252, 0.878], ["La", 0.9238, 0.8082, 0.6177], ["O", 0.5342, 0.9888, 0.1377], ["La", 0.8695, 0.3785, 0.5192], ["O", 0.7557, 0.2698, 0.3719], ["O", 0.2297, 0.2224, 0.8096], ["La", 0.3696, 0.343, 0.8767], ["La", 0.1774, 0.1212, 0.9808], ["O", 0.7904, 0.6436, 0.6836], ["La", 0.7037, 0.0757, 0.2332], ["O", 0.7311, 0.2413, 0.6072], ["O", 0.6539, 0.8359, 0.6478], ["O", 0.7745, 0.1979, 0.0935], ["O", 0.0207, 0.852, 0.0839], ["O", 0.4874, 0.0553, 0.8654], ["O", 0.2097, 0.0872, 0.5652], ["O", 0.9984, 0.4956, 0.6279], ["O", 0.709, 0.1908, 0.8588], ["O", 0.1498, 0.9462, 0.2942], ["O", 0.3652, 0.7511, 0.8718], ["La", 0.9269, 0.5825, 0.8054], ["La", 0.6385, 0.4208, 0.2934], ["O", 0.2849, 0.4833, 0.7523], ["O", 0.6646, 0.0424, 0.4206], ["La", 0.4017, 0.6701, 0.3312], ["O", 0.0913, 0.6769, 0.3119], ["O", 0.3095, 0.6121, 0.4936], ["O", 0.4725, 0.3042, 0.6941], ["Sr", 0.1564, 0.8151, 0.9029], ["O", 0.9969, 0.1209, 0.882], ["O", 0.9733, 0.7892, 0.8174], ["O", 0.5744, 0.6656, 1.0], ["La", 0.6265, 0.766, 0.1748], ["O", 0.3614, 0.8719, 0.3677], ["O", 0.5738, 0.7379, 0.3687], ["O", 0.3941, 0.7553, 0.1489], ["O", 0.1957, 0.9907, 0.8151], ["O", 0.9982, 0.9493, 0.4986], ["O", 0.7819, 0.8851, 0.1723], ["O", 0.7126, 0.5976, 0.2015], ["O", 0.2936, 0.1893, 0.3104], ["O", 0.8561, 0.7494, 0.4346], ["La", 0.3852, 0.6056, 0.0231], ["La", 0.5781, 0.2083, 0.4923], ["O", 0.1815, 0.6457, 0.0326], ["O", 0.554, 0.2508, 0.2072], ["O", 0.8575, 0.9945, 0.6777], ["La", 0.8463, 0.091, 0.501], ["O", 0.8942, 0.0738, 0.3096], ["La", 0.118, 0.5697, 0.4791], ["La", 0.9512, 0.8914, 0.2979], ["La", 0.1258, 0.3666, 0.714], ["La", 0.6904, 0.6657, 0.5126], ["O", 0.0646, 0.2608, 0.0768], ["O", 0.2904, 0.4284, 0.0392], ["O", 0.7614, 0.5078, 0.4272], ["O", 0.2727, 0.9522, 0.0582], ["La", 0.1995, 0.8976, 0.4866], ["O", 0.0003, 0.2229, 0.5827], ["O", 0.0061, 0.4007, 0.3781], ["La", 0.8619, 0.8559, 0.9736], ["La", 0.7184, 0.5164, 0.024], ["O", 0.2166, 0.3788, 0.5293]]}, "structure_after_r2scan": {"lattice_angstrom": [[11.966, -0.564, -0.03], [-0.564, 11.65, -0.082], [-0.03, -0.082, 12.013]], "sites_fractional": [["La", 0.8821, 0.26, 0.9379], ["Sr", 0.9318, 0.3041, 0.2244], ["La", 0.3447, 0.0668, 0.7276], ["La", 0.3805, 0.4047, 0.5819], ["O", 0.4655, 0.5086, 0.23], ["La", 0.6588, 0.0417, 0.7585], ["La", 0.359, 0.0195, 0.2506], ["La", 0.6312, 0.367, 0.7665], ["O", 0.9317, 0.4926, 0.1202], ["La", 0.1026, 0.481, 0.0315], ["O", 0.5426, 0.398, 0.9501], ["O", 0.7871, 0.4578, 0.8504], ["La", 0.5549, 0.2022, 0.0159], ["Sr", 0.5338, 0.8898, 0.5048], ["O", 0.0547, 0.716, 0.4803], ["O", 0.5305, 0.5246, 0.6989], ["O", 0.8422, 0.7005, 0.9257], ["La", 0.186, 0.7883, 0.1377], ["O", 0.5138, 0.0552, 0.6215], ["Sr", 0.923, 0.6047, 0.3035], ["La", 0.6556, 0.7139, 0.8236], ["O", 0.5485, 0.403, 0.4757], ["La", 0.1319, 0.1715, 0.445], ["O", 0.6779, 0.899, 0.8908], ["O", 0.2975, 0.8405, 0.6651], ["La", 0.4762, 0.8929, 0.997], ["La", 0.386, 0.6743, 0.7008], ["O", 0.3484, 0.2129, 0.0382], ["La", 0.354, 0.3291, 0.1966], ["La", 0.0271, 0.0241, 0.7126], ["O", 0.0153, 0.4256, 0.8655], ["La", 0.8956, 0.7891, 0.5525], ["O", 0.5419, 0.0194, 0.1399], ["La", 0.8599, 0.3848, 0.5168], ["O", 0.7461, 0.2745, 0.3691], ["O", 0.1979, 0.2226, 0.8249], ["La", 0.3461, 0.3497, 0.8798], ["La", 0.1575, 0.0999, 0.9954], ["O", 0.7803, 0.6484, 0.674], ["La", 0.7012, 0.1069, 0.2308], ["O", 0.7167, 0.2366, 0.6149], ["O", 0.5647, 0.7631, 0.656], ["O", 0.7648, 0.2483, 0.097], ["O", 0.0358, 0.9172, 0.0834], ["O", 0.4844, 0.0482, 0.8766], ["O", 0.2078, 0.0647, 0.5828], ["O", 0.0024, 0.4942, 0.6241], ["O", 0.6918, 0.2067, 0.8673], ["O", 0.1685, 0.9425, 0.3013], ["O", 0.4468, 0.7173, 0.8831], ["La", 0.9302, 0.5944, 0.7832], ["La", 0.6368, 0.4261, 0.2999], ["O", 0.2779, 0.4748, 0.7408], ["O", 0.6544, 0.0399, 0.4099], ["La", 0.3867, 0.6709, 0.3267], ["O", 0.1893, 0.6369, 0.2848], ["O", 0.3425, 0.5922, 0.5103], ["O", 0.4397, 0.2721, 0.7132], ["Sr", 0.1716, 0.7967, 0.8265], ["O", 0.9387, 0.0759, 0.885], ["O", 0.0046, 0.8146, 0.7217], ["O", 0.632, 0.6849, 0.0406], ["La", 0.6868, 0.7685, 0.2336], ["O", 0.3712, 0.8751, 0.3859], ["O", 0.5789, 0.7205, 0.3904], ["O", 0.3938, 0.7481, 0.1421], ["O", 0.1771, 0.9913, 0.8363], ["O", 0.0004, 0.9649, 0.496], ["O", 0.7963, 0.9426, 0.1588], ["O", 0.7391, 0.5856, 0.2173], ["O", 0.2878, 0.1886, 0.3232], ["O", 0.85, 0.794, 0.3448], ["La", 0.4514, 0.5911, 0.0422], ["La", 0.5742, 0.1991, 0.4957], ["O", 0.1391, 0.6732, 0.9851], ["O", 0.5319, 0.2565, 0.219], ["O", 0.8091, 0.9645, 0.6426], ["La", 0.8398, 0.0903, 0.5025], ["O", 0.9479, 0.1304, 0.3334], ["La", 0.1365, 0.5424, 0.4664], ["La", 0.9728, 0.9457, 0.2739], ["La", 0.104, 0.3497, 0.709], ["La", 0.6305, 0.6047, 0.5419], ["O", 0.0464, 0.2607, 0.0608], ["O", 0.2947, 0.4495, 0.0448], ["O", 0.7775, 0.5311, 0.4436], ["O", 0.2942, 0.9519, 0.0743], ["La", 0.1954, 0.8733, 0.4906], ["O", 0.9863, 0.2051, 0.6008], ["O", 0.9938, 0.4256, 0.3807], ["La", 0.8673, 0.902, 0.9797], ["La", 0.767, 0.5395, 0.032], ["O", 0.1966, 0.3515, 0.5243]]}, "run_times": ["r²SCAN and HSE06 on the channel's crystal in our DFT code (8 atoms): 26 s on 16 vCPUs (Intel Xeon).", "melt, quench and vibrations of the glass with PET-MAD, 6 runs (93 atoms): 1,514 to 1,642 s each on 4 vCPUs (AMD EPYC).", "r²SCAN relaxation of the glass in our DFT code, 6 runs (93 atoms): 165 to 1,077 s each on 16 vCPUs (AMD EPYC, Intel Xeon).", "levels of the glass in our DFT code, once with HSE06 and twice with dielectric-dependent PBE0, 6 runs (93 atoms): 235 to 712 s each on 16 vCPUs (AMD EPYC, Intel Xeon).", "melt and quench of the insulator on the channel with PET-MAD, 10 runs (202 atoms): 482 to 1,127 s each on 16 vCPUs (AMD EPYC, Intel Xeon).", "r²SCAN relaxation of the stack in our DFT code, 10 runs (202 atoms): 127 to 354 s each on 16 vCPUs (AMD EPYC, Intel Xeon)."]}